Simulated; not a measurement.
{"film": "amorphous In–Ga–Zn oxide (In:Ga:Zn = 5:1:6)", "defect": "an oxygen vacancy", "method": "Plane-wave PAW DFT in VASP 6.6.1, with the potentials In_d, Ga_d_GW, Zn, O and H, at 450 eV, in a periodic amorphous cell of about 72 metal atoms, made self-consistent at the one k-point (¼, ¼, ¼). Each run begins with a rough one in PBEsol, which in a charged cell gives a BRMIX warning, as it starts from neutral atoms. Every run is a single point at a structure that r²SCAN relaxed in our DFT code, in a cell that a learned potential had quenched. A defect's structure is a minimum from a search about one site. It needn't be the lowest there, nor its charge the stable one. The cell has one defect for about 100 O, and a uniform background cancels any charge. Its O are matched to the perfect film's by the least movement, which also names any vacant site, and a distance from the defect is from the nearest of that site and its H. r²SCAN and LAK are meta-GGAs, and HSE06 is a screened hybrid. A shift is a core electron's binding energy, as XPS sees it, less its element's mean in the perfect cell. An initial-state shift has no hole, and is that of the depth of r²SCAN's 1s level, for the metals too. A shift with the hole comes from the cost in total energy of taking an electron from one atom's O 1s, In 3d, Ga 2p or Zn 2p shell and out of the cell, while the valence electrons relax, without spin, and the atoms and the other core electrons are held. That cost less the 1s level's depth is set against its mean over eight O, or two atoms of that metal, drawn at random from the perfect cell, and the difference is added to the initial-state shift. A defect's cell is aligned with the perfect one on the levels of the half of the atoms that lie furthest from the defect. The atoms described are any hydroxyl's O, the nearest metal to any H on metal and, where electrons are trapped, the nearby metal or pair of metals whose spheres gain most s electrons in r²SCAN. Beside an H, those must also match the metals that hold the electrons in our DFT code. If that leaves no O or no metal, the most changed one is added, which is that within 4 Å whose 1s level the defect moves most, up or down. In, Ga and Zn count as bonded to O within 2.65, 2.35 and 2.5 Å, and to H within 2.45, 2.2 and 2.25, and H to O within 1.3.", "film's_making": "The film is modelled by 7 cubic, periodic and stoichiometric cells of 162 atoms, with no surface and no hydrogen of their own. A learned potential cooled each from a melt, at 10 K/ps from 1,900 to 700 K, at no pressure. 1 more of this film's cells was dropped for beginning to crystallise. r²SCAN relaxed the cells to zero pressure, though a cube keeps a shear stress of about 1 GPa, and aged them: it put a vacancy (neutral, and +2) or a proton at each O, or a hydride beside each metal atom, relaxed, undid that and relaxed again, and kept any form that was over 0.04 eV lower with no O–O or metal–metal bond. A wider search can still find lower ones. A sputtered or ALD film isn't made so, and its structure may differ.", "known_errors": "An initial-state shift can have the wrong sign beside a defect: in our first 450 or so defects, r²SCAN's hole added 0.4 to 1.0 eV at a hydroxyl, and took 0.3 to 1.0 eV from a metal with trapped electrons, 0.2 ± 0.1 from a hydride's metal and 0.1 ± 0.2 from an O beside a vacancy. Beside a charged defect that was alone, with no free carriers, the shifts would be roughly 0.2 eV higher for each positive charge and lower for each negative one, which can be 100% of them, and that isn't added. The few drawn atoms leave the zero of the shifts with a hole unsure by about 0.04 eV, or 8% of a shift of 0.5 eV. In five defects' cells, a cutoff of 600 eV or four k-points moved r²SCAN's shifts by at most 0.01 eV, or 2% of their mean size. Between gases, such shifts were within about 5% of those of PySCF with all electrons, though each metal had only two or three gases. No larger cell was tried, and no second code has repeated a film.", "lab_check": "Against hydroxyls' measured O 1s shifts in eight crystalline hydroxides and oxyhydroxides, r²SCAN's were 14% (0.16 eV) off on average, mostly too small, which passes our bar of 25%. LAK's and HSE06's were 12% off. In amorphous InGaZnO₄, ZnGa₂O₄ and ZnAl₂O₄, seven separations of O 1s from a metal's line, less the same in that metal's own oxide, were 92% (0.23 eV) off in r²SCAN, which misses that bar, though the sources themselves scatter by 0.1 to 0.3 eV. The shifts of metal–metal bonds in GaSe and InSe had the right sign and were 33% too small, but are too few for a test. No shift at a vacancy or a hydride was checked.", "series": "XPS shifts: oxygen vacancies in amorphous In–Ga–Zn oxide (In:Ga:Zn = 5:1:6)", "cell": {"name": "cell 1, site 103", "atoms_with_no_defect": "In30 Ga6 Zn36 O90", "side_Å": 12.66, "film's_density_g/cm³": 6.14}, "charge": "+2", "metals_about_the_vacant_site_in_the_perfect_film": "In2Zn", "atoms_within_4_Å_of_the_defect_or_described_below,_by_their_numbers_in_this_cell,_xyz_in_Å": "the vacant site: 0.00 0.00 0.00; Zn 41: -1.43 -1.44 0.69; O 117: -0.24 1.95 -1.33; In 15: 0.81 1.79 1.35; In 29: 0.93 -1.35 -1.82; O 109: -0.86 -2.20 -1.11; O 144: -0.08 -2.01 1.86; O 119: 2.08 0.19 1.83; O 143: 2.31 -1.62 -0.16; O 79: -2.38 0.26 1.51; Zn 42: -1.27 0.84 -2.64; O 131: 2.31 0.35 -2.04; O 89: 2.44 2.25 -0.08; In 28: 3.33 0.29 -0.05; O 132: -2.90 0.19 -1.88; Zn 66: -3.35 0.89 -0.15; In 12: 1.99 -2.09 1.94; O 125: -0.05 -0.49 -3.51; O 151: -0.25 1.34 3.28; In 9: 1.64 2.39 -2.14; Ga 32: -1.14 3.41 -0.59; O 158: -0.34 3.49 1.07; Zn 50: -3.01 -1.73 -1.64; O 113: -3.29 -2.10 0.36", "about_this_form": ["The film doesn't go back once this defect is undone, so its changes include a lasting rearrangement."], "atoms": [{"line": "O 1s of atom 117", "is": "the most changed O within 4 Å", "neighbours_(and_how_many_O_each_metal_has)": "Ga at 1.87 Å (4 O), Zn at 2.01 Å (4 O), In at 2.09 Å (5 O)", "from_the_defect_Å": 2.37, "in_the_perfect_film": "Ga at 1.83 Å (4 O), Zn at 1.96 Å (4 O), In at 2.04 Å (5 O)", "moved_from_there_Å": 0.59, "initial-state_shift_in_r²SCAN_eV": 0.45, "of_which_the_change_from_the_perfect_film_eV": 0.62, "shift_with_the_hole_eV": {"r²SCAN": 0.47, "LAK": 0.53, "HSE06": 0.5}}, {"line": "Zn 2p of atom 41", "is": "the most changed metal within 4 Å", "neighbours": "O at 1.87, 2.01, 2.03 and 2.12 Å; nearest metal Zn at 2.83 Å", "from_the_defect_Å": 2.14, "in_the_perfect_film": "O at 1.95, 2.01, 2.06, 2.10 and 2.47 Å; nearest metal Zn at 2.82 Å", "moved_from_there_Å": 0.32, "initial-state_shift_in_r²SCAN_eV": 0.32, "of_which_the_change_from_the_perfect_film_eV": 0.41, "shift_with_the_hole_eV": {"r²SCAN": 0.27, "LAK": 0.29, "HSE06": 0.31}}], "other_atoms_within_4_Å": {"columns": "the atom (and its neighbours), its distance from the defect in Å, its initial-state shift in r²SCAN, and the change in that from the perfect film, in eV", "rows": ["In 15 (5 O, was 6 O) 2.38 0.52 0.28", "In 29 (5 O, was 6 O) 2.45 0.27 0.25", "O 109 (InZn3) 2.61 0.12 0.57", "O 144 (In2Zn, was In2Zn2) 2.74 -0.27 -0.42", "O 119 (In3Ga, was In2GaZn) 2.78 0.21 -0.19", "O 143 (In4) 2.82 0.46 -0.07", "O 79 (In2Zn2) 2.83 0.45 0.61", "Zn 42 (4 O) 3.05 -0.13 0.06", "O 131 (In4) 3.10 0.19 0.07", "O 89 (In3Zn) 3.32 0.09 -0.06", "In 28 (6 O, was 5 O) 3.35 0.20 -0.14", "O 132 (Zn4) 3.46 -0.17 -0.04", "Zn 66 (4 O) 3.46 0.01 0.13", "In 12 (6 O) 3.47 0.04 0.17", "O 125 (InZn3) 3.54 0.61 0.17", "O 151 (In3Zn) 3.55 0.88 0.48", "In 9 (5 O) 3.60 0.14 0.15", "Ga 32 (4 O) 3.65 0.09 0.26", "O 158 (In2Ga) 3.66 0.36 0.11", "Zn 50 (5 O) 3.84 -0.22 0.04", "O 113 (InGaZn2) 3.92 0.33 -0.03"]}, "initial-state_shifts_in_r²SCAN_of_the_cell's_89_O": {"mean_change_from_the_perfect_film_of_the_13_within_4_Å_eV": 0.14, "greatest_eV": {"here": 0.89, "at_the_same_sites_in_the_perfect_film": 1.07}, "number_over_+0.8_eV": {"here": 2, "at_the_same_sites_in_the_perfect_film": 1}}, "rough_addition_to_the_shifts_beside_the_defect_if_it_were_alone,_with_no_background_or_free_carriers,_as_a_point_charge_in_the_film's_calculated_static_permittivity_eV": 0.39, "mean_seconds_for_one_hole_on_16_vCPUs,_with_the_last_two_starting_from_r²SCAN's_orbitals": {"the start in PBEsol": 222, "r²SCAN": 342, "LAK": 400, "HSE06": 2054}, "run_times": ["r²SCAN ground state, with core levels and field gradients, in VASP, 2 runs (161 to 162 atoms): 756 to 801 s each on 16 vCPUs (AMD EPYC).", "single points with a core hole in r²SCAN, then LAK, then HSE06, in VASP, 2 runs (161 atoms): 2,780 to 3,259 s each on 16 vCPUs (Intel Xeon).", "LAK ground state, with core levels and field gradients, in VASP (161 atoms): 857 s on 16 vCPUs (AMD EPYC).", "HSE06 ground state, with core levels and field gradients, in VASP (161 atoms): 2,865 s on 16 vCPUs (Intel Xeon)."]}